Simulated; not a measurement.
{"formula": "Sr3NiTa2O9", "space_group": "P-3m1", "property": "magnetic ground state among collinear orders", "method": {"name": "r²SCAN+U (U = 2.4 eV on Ni)", "program": "dft", "known_error": "On oxides and halides with a U in our tests, it told rightly whether a magnet has a net moment or is an antiferromagnet in 158 of 184, missed measured ordered moments by 0.3 μB on average, and gave an order to 10 of 11 that really have none. Its competing phases and elements may have used one too. Put on one zero, their energies agreed within 0.13 meV per atom in nine of ten, but about one magnetic run in fifty ended in another state."}, "notes": ["The moments are spins alone, and a site's is that within a sphere whose radius is about 0.4 of its atom's shortest bond.", "A label such as O2 counts that element's sites, in the structure's order.", "The values with spin–orbit coupling rest on a further run, with no atom moved and the spins started along c. All the others leave it out.", "In our tests on oxides of divalent Mn or Ni, the gap in r²SCAN with a U was mostly too narrow, by up to 1.8 eV.", "The nearest spins form triangles, whose three spins can't all be opposed. So a non-collinear order, which this search leaves out, may be lower."], "caution": "Some of these results are doubtful; see the notes after them.", "values": {"magnetic_order": "antiferromagnetic", "kind_of_order_is_decided_in_this_method": true, "net_moment_μB_per_formula_unit": 0.0, "site_moments_μB": {"Ni": [1.72, -1.72], "O2": [0.04, -0.04]}, "with_spin_orbit": {"sizes_of_spin_moments_μB": {"Ni": 1.71}}, "without_it_on_the_same_k_points": {"sizes_of_spin_moments_μB": {"Ni": 1.72}}, "list_of_orders": [{"order": "the ground state's order (spins opposed in 2/3 of the Ni–Ni pairs at 5.64 Å and none at 6.95 Å)", "energy_meV_per_magnetic_atom": -1.7}, {"order": "spins opposed in 2/3 of the Ni–Ni pairs at 5.64 Å and all at 6.95 Å", "energy_meV_per_magnetic_atom": -0.8}, {"order": "spins opposed in none of the Ni–Ni pairs at 5.64 Å and all at 6.95 Å", "energy_meV_per_magnetic_atom": -0.7}, {"order": "parallel spins", "energy_meV_per_magnetic_atom": 0}]}, "structure": {"cell": {"a": 5.644, "c": 6.951}, "sites": [["Sr", "1a", 0, 0, 0], ["Sr", "2d", "1/3", "2/3", 0.3403], ["Ni", "1b", 0, 0, 0.5], ["Ta", "2d", "1/3", "2/3", 0.8214], ["O", "3e", 0.5, 0, 0], ["O", "6i", 0.169, 0.831, 0.6722]], "relaxed_in": "r²SCAN+U (U = 2.4 eV on Ni)", "starting_structure": "a calculated one, made by putting other elements into a structure from the Materials Project or the Crystallography Open Database and relaxing it with the learned potential PET-OMat"}, "ground_state": {"method": "r²SCAN+U", "program": "dft", "energy_above_hull_meV_per_atom": 0}, "notes_on_the_results": {"notes": ["By their coarse meshes of k-points, the list's energies can be several meV off.", "Spins are opposed in 2/3 of the Ni–Ni pairs at 5.64 Å and in none at 6.95 Å. The spins form alternating (100) layers, 4.9 Å apart.", "This is the lowest state found from five collinear starts. The list's distances and energies, per Ni, are from rougher runs with fewer k-points, on the structure relaxed from parallel spins. With the full k-points, and relaxed only where that promised a gain, this state lies 1.1 meV per Ni below parallel spins. Relaxing this order promised next to no gain, so its structure is the one to which the parallel start relaxed. The list leaves out the state without moments, which lies at +2685."]}}